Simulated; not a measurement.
{"reaction": "[SnBr4]2 → 2 SnBr4", "what": "Splitting the dimer of tin tetrabromide, in the gas", "about": "Each species is calculated as one uncharged molecule in vacuum, in its lowest form found, whatever its form in a real solid, liquid or vapour. Molecules are chosen to fill series, and some have never been made.", "series": ["Splitting the dimer of MBr4, in the gas", "Splitting the dimer of SnZ4, in the gas"], "method": {"program": "The DFT code, in Gaussian basis sets, with all electrons and scalar relativity (X2C).", "structures": "Shapes, conformers and spins were searched with the learned potential OrbMol-v2. The lowest few of each spin were then relaxed in PBE0-D3(BJ), which also gave the harmonic vibrations. That used x2c-TZVPPall on C and H, and the energies' basis on other atoms.", "energies": "Single points on those structures, each with a search for lower electronic states, in x2c-TZVPPall (quadruple zeta from K on) with added diffuse functions, and with no counterpoise correction. Open shells are unrestricted, and so is a singlet where that lowers it. Each species has the spin that is lowest in ωB97M-V, which is the main method. ωB97M(2) is a double hybrid.", "CCSD(T)": "On restricted Hartree–Fock orbitals, in x2c-TZVPPall, plus MP2's change on going to x2c-QZVPPall with added diffuse functions. Hf to Hg instead have cc-pwCVTZ-PP and cc-pwCVQZ-PP, with core potentials. The valence is correlated, with any shells just under it, and the rest is frozen. It isn't extrapolated to a complete basis.", "thermal_terms": "An ideal gas at 1 bar, of rigid rotors with PBE0-D3(BJ)'s unscaled harmonic vibrations. The entropy of modes under about 100 cm⁻¹ is damped by Grimme's formula. Only one conformer counts, so entropies and free energies of floppy molecules are rough. All the methods share these terms, and the spin–orbit shift.", "charges_and_bond_orders": "Intrinsic charges and spin populations come from the DFT code's own form of intrinsic atomic orbitals, and bond orders are Wiberg–Mayer indices in similar orbitals.", "spin_orbit_coupling": "Its shift is that of self-consistent two-component PBE0, in a triple-zeta basis with spin–orbit core potentials on heavy atoms. A light degenerate radical has its first-order lowering instead, and a free F, Cl or Br atom has its hydride's shift plus that lowering (an atom's from the DFT code's built-in PBE atom)."}, "check_against_measurements": "On 20 measured enthalpies of splitting dimers (halides of Li, Na, K, Al, Ga, In, Sn and Fe, and Al2Me6), ωB97M-V is off by a mean of 5 kJ/mol (3.1%), and passes the marks that were set beforehand. Its changes between like molecules are 14% off, and 28 of the 28 clear ones have the right sign. The other methods' mean errors are PBE0-D3(BJ) 3.7%, r²SCAN-D4 3.7%, ωB97M(2) 2.9%, CCSD(T) 1.5% on 12. CCSD(T)'s leaves out 2 cases with a free Cu atom or opposed spins, withheld by a rule made after this check showed that such values can be far off.", "check_of_the_search": "Of 139 random reactions that were searched again, with 2.5 times the effort and other random starts, 0 of 263 species and 2 of 32 saddles came out over 4 kJ/mol lower. The largest fall in a barrier was 41 kJ/mol (13%). The reaction enthalpies moved by a mean of 0.1 kJ/mol (0.04%). That leaves out 1 whose repeat hadn't ended.", "products_less_reactants": {"enthalpy_at_298_K_kJ_per_mol": {"ωB97M-V": 15.9, "PBE0-D3(BJ)": 17.1, "r²SCAN-D4": 10.6, "ωB97M(2)": 14.2, "CCSD(T)": 16.1}, "agreement": "The 5 values agree on its sign. They span 6 kJ/mol, or 41% of ωB97M-V's.", "its_parts_kJ_per_mol": {"ωB97M-V electronic energy": 20.9, "spin–orbit shift": 0.0, "PBE0-D3(BJ) zero-point energy": -0.8, "heating to 298 K": -4.2}, "PBE0-D3(BJ)_entropy_at_298_K_J_per_mol_K": 143, "ωB97M-V_Gibbs_energy_at_1_bar_kJ_per_mol": {"298 K": -27, "500 K": -61, "700 K": -96}, "D3(BJ)_dispersion's_part_of_PBE0's_value_kJ_per_mol": 22.7}, "ceilings_on_the_rate": {"method": "A rough ceiling, as no path was searched: the equilibrium constant, times the rate at which the two products would rejoin if every collision of hard spheres 5 Å across did so, and at most kT/h. A barrier to rejoining, a change of spin or the need to line up makes the real rate lower, perhaps by powers of ten. It's the forward rate alone, in the high-pressure limit, so a small molecule at a reactor's pressure can be far slower, and a surface far faster. The rates aren't checked against measurements, and an error of 10 kJ/mol changes one 8-fold at 300 °C. The methods share their entropies, whose error can be tenfold too, and isn't in the spread.", "200 °C": "In every method it's at the cap that kT/h sets, 10^13.0 per s, so the energies don't limit it.", "300 °C": "In every method it's at the cap that kT/h sets, 10^13.1 per s, so the energies don't limit it.", "400 °C": "In every method it's at the cap that kT/h sets, 10^13.1 per s, so the energies don't limit it."}, "species": [{"species": "[SnBr4]2", "name": "tin tetrabromide dimer", "formula": "Br8Sn2", "spin": "singlet", "starts_relaxed": {"by the learned potential": 40, "by DFT, until clearly higher": 3}, "in_PBE0-D3(BJ)": {"bonds_to_the_centre": [{"ligand": "Br", "count": 8, "distances_Å": {"Sn–Br": 2.446}, "bond_order": 0.88, "relaxed_force_constant_N_per_m": 201, "ligand's_intrinsic_charge_e": -0.26}], "angles_degrees": {"Br–Sn–Br": [109, 110]}, "distance_between_the_centres_Å": 5.209, "bond_order_between_the_centres": 0.0, "centre's_charge_e": {"intrinsic": 1.02, "Bader": 1.76}, "dipole_moment_D": 0.03, "highest_filled_level_eV": -8.78, "orbital_gap_eV": 5.33, "zero_point_energy_kJ_per_mol": 17.9, "entropy_at_298_K_J_per_mol_K": 657, "strongest_harmonic_infrared_bands_[cm⁻¹,km/mol]": [[281, 239]], "atoms_Å": "Sn 0.000 0.000 0.000; Br 2.402 0.016 0.464; Br -0.688 2.265 -0.622; Br -1.192 -0.710 2.015; Br -0.449 -1.560 -1.827; Sn -4.287 1.553 -2.518; Br -4.176 3.862 -1.721; Br -6.458 1.183 -3.582; Br -4.074 0.009 -0.631; Br -2.518 1.151 -4.154"}}, {"species": "SnBr4", "name": "tin tetrabromide", "formula": "Br4Sn", "spin": "singlet", "starts_relaxed": {"by the learned potential": 16, "by DFT, until clearly higher": 3}, "in_PBE0-D3(BJ)": {"bonds_to_the_centre": [{"ligand": "Br", "count": 4, "distances_Å": {"Sn–Br": 2.445}, "bond_order": 0.88, "relaxed_force_constant_N_per_m": 203, "ligand's_intrinsic_charge_e": -0.26}], "angles_degrees": {"Br–Sn–Br": [109, 110]}, "centre's_charge_e": {"intrinsic": 1.03, "Bader": 1.76}, "dipole_moment_D": 0.01, "highest_filled_level_eV": -8.89, "orbital_gap_eV": 5.48, "zero_point_energy_kJ_per_mol": 8.6, "entropy_at_298_K_J_per_mol_K": 400, "strongest_harmonic_infrared_bands_[cm⁻¹,km/mol]": [[281, 125]], "atoms_Å": "Sn 0.000 0.000 0.000; Br -1.620 -1.107 -1.460; Br 2.194 -0.003 -1.079; Br -0.708 2.305 0.408; Br 0.134 -1.192 2.130"}}], "notes_on_the_results": {"remarks": ["The lowest dimer found is a loose pair, with no bonded bridge."]}, "run_times": ["search over shapes, conformers and spins, with the learned potential OrbMol-v2, 2 runs (5 to 10 atoms): 14 to 71 s each on 4 vCPUs (AMD EPYC).", "PBE0-D3(BJ) relaxations and vibrations, in the DFT code (10 atoms): 1,877 s on 16 vCPUs (AMD EPYC).", "single points in four functionals, with PBE0's charges and bond orders, in the DFT code (10 atoms): 276 s on 16 vCPUs (AMD EPYC).", "PBE0-D3(BJ) relaxations and vibrations, in the DFT code (5 atoms): 225 s on 8 vCPUs (AMD EPYC).", "single points in four functionals, with PBE0's charges and bond orders, in the DFT code (5 atoms): 47 s on 8 vCPUs (AMD EPYC).", "PBE0 single points without and with spin–orbit coupling, in the DFT code (10 atoms): 57 s on 8 vCPUs (AMD EPYC).", "CCSD(T) in a triple-zeta basis, and MP2 in a quadruple-zeta one, in the DFT code (10 atoms): 33 s on one H200.", "PBE0 single points without and with spin–orbit coupling, in the DFT code (5 atoms): 10 s on 4 vCPUs (AMD EPYC).", "CCSD(T) in a triple-zeta basis, and MP2 in a quadruple-zeta one, in the DFT code (5 atoms): 59 s on 16 vCPUs (AMD EPYC)."]}